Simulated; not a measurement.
{"formula": "Ag2Ga2TeSe3", "space_group": "C2", "property": "point defect", "of": {"defect": "Se vacancy", "site": ["Se", "4c", 0.251, 0.2306, 0.286]}, "method": {"name": "HSE06 supercell at one k-point, with the atoms held where r²SCAN+rVV10 left them after a search in PBEsol, and corrected for its size", "program": "VASP 6.6.1, with our DFT code for the band gap and the permittivities, and pydefect 0.10.1 for the correction", "known_error": "Seven anion vacancies' levels were 0.5 eV from measured ones on average."}, "notes": ["Charges from +2 to −2 were calculated, in a supercell of 48 atoms whose images lie 11.1 Å apart. There, at one mean-value k-point, away from Γ, VASP relaxed 14 defect structures with PBEsol, and then, with r²SCAN+rVV10, the best at each charge that the defect held. A relaxation stops, often at its first step in the second functional, once it is predicted to gain under 4 meV more in the first or 8 meV in the second, and that gain is counted. One that runs out of steps may have up to 50 meV left. The size correction (after Kumagai and Oba) uses a static permittivity of 10.8 to 11.1 by axis. Of two sites it is on the one that is lowest at a charge of +2, by 0.07 eV in PBEsol. Its other charges were started only there, and on another site its levels may differ.", "Only the nearest neighbours are listed, so longer bonds may be left out.", "The remaining notes are on the crystal's structure and ground state.", "r²SCAN+rVV10 puts Cu's and Ag's filled d levels too high, so such a compound's gap is typically 0.6 to 1.1 eV too narrow, and can close."], "values": {"host_band_gap_eV": 1.37, "stable_charges": [2, 0, -1], "transition_levels": [{"charges": "+2/0", "above_valence_band_eV": 0.43, "below_conduction_band_eV": 0.93}, {"charges": "0/-1", "above_valence_band_eV": 1.09, "below_conduction_band_eV": 0.28}]}, "structure": {"cell": {"a": 12.629, "b": 6.01, "c": 6.144, "beta": 117.71}, "sites": [["Ag", "4c", 0.1343, 0, 0.8754], ["Ga", "4c", 0.1276, 0.4748, 0.3867], ["Te", "2a", 0, 0.7146, 0], ["Se", "2b", 0, 0.2561, 0.5], ["Se", "4c", 0.251, 0.2306, 0.286]], "relaxed_in": "r²SCAN+rVV10", "starting_structure": "a calculated one from the Materials Project"}, "ground_state": {"method": "r²SCAN+rVV10", "program": "our DFT code", "energy_above_hull_meV_per_atom": 12, "magnetic_order": "none"}, "notes_on_the_results": {"notes": ["VASP then ran HSE06 on six of the defect's structures and on the perfect cell, with the atoms held. Those are the states that were stable in r²SCAN or might become so, and the hybrid hasn't tested any other charge. The valence-band top is the perfect cell's highest level, moved by r²SCAN's step from its k-point to the true top, and the gap of 1.4 eV is HSE06's by our DFT code. These values leave out spin–orbit coupling, which narrows the ground state's gap by 0.07 eV.", "As the Fermi level rises through the gap, the defect's charge goes from +2 to 0, then −1. (+2/0) lies 0.43 eV above the valence-band top and 0.93 eV below the conduction-band bottom. It takes more than one electron at once (negative U), and there the charge +1 lies 0.71 eV higher. (0/−1) lies 1.09 eV above the valence-band top and 0.28 eV below the conduction-band bottom.", "Counting from the valence-band top, the study from r²SCAN+rVV10's energies, in the same gap, has (+2/0) at 0.19 eV; (0/−1) at 1.05 eV.", "At a charge of +2, one Ga atom nearby moves 1.0 Å away from the site, and then has 2 Se at 2.34 to 2.37 Å and 1 Te at 2.55 Å, while one other Ga atom moves 0.9 Å away from the site. At a charge of 0, one Ag atom nearby moves 1.4 Å towards the site, and then has 1 Ag at 2.68 Å, 1 Te at 2.81 Å, 2 Ga at 2.82 to 2.85 Å and 1 Se at 2.99 Å, while one other Ag atom moves 1.3 Å towards the site. At a charge of −1, with one unpaired electron and 56% of the atoms' spin on two Ga, one Te and one Se, one Ag atom nearby moves 1.3 Å towards the site, and then has 1 Ag at 2.68 Å, 2 Ga at 2.78 Å, 1 Te at 2.81 Å and 1 Se at 3.01 Å, while one other Ag atom moves 1.3 Å towards the site."]}, "run_times": {"this_property": ["Our DFT code, r²SCAN single point, 2 runs (8 atoms): 11 s (48 k-points) and 19 s (200 k-points) on 4 vCPUs.", "Our DFT code, r²SCAN single point with band energies, 3 runs (8 atoms): from 8 s (120 k-points, bands at 5 k-points) to 81 s (120 k-points, bands at 194 k-points) on 4 vCPUs, summing to 1.7 min.", "Our DFT code, HSE06 single point with band energies (8 atoms, 75 k-points, bands at 2 k-points): 1.7 min on 16 vCPUs (AMD EPYC).", "Our DFT code, r²SCAN DFPT Γ-point phonons, permittivity and Born charges with their ground state (8 atoms, 120 k-points, 7×7×7 k-mesh for the density and further k-points of its own for the field's response): 2.9 min on 16 vCPUs (AMD EPYC).", "pydefect, finite-size charge corrections, 24 runs: 2 to 3 s each on 4 vCPUs, summing to 60 s.", "Its runs, timed or not, include those on the perfect crystal, and the semilocal search for the defect's structures."]}}